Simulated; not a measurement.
{"formula": "Cr5Pt3", "space_group": "Cmmm", "property": "magnetocrystalline anisotropy and orbital moments", "method": {"name": "r²SCAN with spin–orbit coupling, in the projected form, by second variation, summed by tetrahedra, without the spins' canting", "program": "dft", "known_error": "On 20 ferromagnetic metals in our tests, given their measured structures and orders, it had the measured easy direction for 16 and the anisotropy constant within a factor of two for 10, but another order can reverse its sign. r²SCAN has no unique form for spins that can tilt. On 60 random magnets with small cells, in the DFT code but with smearing, older PAW data and coarser k-meshes, the spin–orbit part in its multicollinear form, which we trust less, differed from the projected form's by a median of 21%, and had the other sign for 6."}, "notes": ["The anisotropy field is 2K/M, the magnetic hardness is √(K/μ₀M²), and the bound on the energy product is for a coercivity as large as that field.", "With so heavy an element, second variation can be a third off a self-consistent result.", "The anisotropy is for 0 K, and includes the dipolar energy. We haven't tested the orbital moments against measurements.", "The remaining notes are on the crystal's structure and ground state.", "r²SCAN puts the magnetic metals Cr, Fe and Co too low in energy beside many of their compounds, so one that has been made can seem unstable, most of all where that element is among its competing phases.", "r²SCAN can give a metal moments that are too large, or that the real one lacks, and can choose the wrong order.", "r²SCAN's large moments on Cr made several metals' volumes over 5% too large in our tests."], "structure": {"cell": {"a": 7.563, "b": 7.728, "c": 3.925}, "sites": [["Cr", "2a", 0, 0, 0], ["Cr", "4e", 0.25, 0.25, 0], ["Cr", "4j", 0, 0.2618, 0.5], ["Pt", "2b", 0.5, 0, 0], ["Pt", "4h", 0.2382, 0, 0.5]], "relaxed_in": "r²SCAN", "starting_structure": "a calculated one from the Alexandria database"}, "values": {"anisotropy_constant_MJ_per_m3": 2.14, "anisotropy_energy_meV_per_magnetic_atom": 0.31, "easy_axis": "a", "hard_axis": "b", "direction_is_clear_of_the_k_point_error": true, "anisotropy_field_T": 16, "magnetic_hardness_parameter": 4.85, "bound_on_the_energy_product_kJ_per_m3": 23, "spin_magnetisation_T": 0.34, "orbital_moments_μB": {"spins along a": {"Cr1": 0.02, "Cr2": 0.029, "Cr3": 0.026, "Pt1": 0.023}, "spins along c": {"Cr1": 0.004, "Cr2": 0.008, "Cr3": 0.038, "Pt1": -0.027}}}, "ground_state": {"method": "r²SCAN", "program": "dft", "energy_above_hull_meV_per_atom": 23, "magnetic_order": "ferrimagnetic"}, "notes_on_the_results": {"notes": ["In the calculated order, spins are opposed in all of the Cr1–Cr2 pairs at 2.70 Å and in all of the Cr2–Cr3 pairs at 2.73 Å. An element's sites are numbered as they come in the structure. The real crystal's pattern can be another.", "Spin–orbit coupling is added to the collinear state by second variation. In r²SCAN the spin moments within atomic spheres are Cr1 3.05, Cr2 −3.10, Cr3 3.10 μB.", "The easiest direction is a. Spins along c cost 0.307 meV per magnetic atom more, and along b, the hardest, 1.162. The barrier between the first two is K = 2.14 MJ/m³, to within about 0.26 from the k-points and how they are summed.", "In meV per magnetic atom, the energy along c less that along a is made of +0.280 from spin–orbit coupling in second variation with smearing, +0.074 from removing the smearing and −0.047 from the dipolar fields between the atoms (without a sample's shape). Half the change in each element's spin–orbit energy is Cr −0.004, Pt +0.302. That splits what two elements cause together equally between them, and would add up to the first part if second order were exact.", "Orbital moments are means over a site's atoms, projected on orthogonalised (Löwdin) atomic orbitals, in second variation, and positive where parallel to the atom's spin.", "The dipolar part is summed over the spin density of the run without spin–orbit coupling. It leaves out each atom's field on itself, taking an atom to be all the points that lie nearest to it. With touching spheres as the atoms, it would be −0.048 meV per magnetic atom, in place of −0.047.", "In its projected form, r²SCAN sees the spin density only along the direction that is being tested, so a tilt of the spins away from that direction has no exchange field. Symmetry lets the spins cant when they lie along some of these directions. The projected form leaves out the energy of that canting, which can exceed the whole anisotropy, and reverse its sign.", "The finest k-mesh has 11,664 points. The directions' energies are summed on it by tetrahedra, which have no smearing but converge more slowly with the k-mesh. The density, the spin and orbital moments and the elements' shares have a Gaussian smearing of 0.1 eV. The PAW data and the cutoff, of 627 eV, are the defaults of the DFT code."]}, "run_times": {"this_property": ["r²SCAN single point (8 atoms, 432 k-points, spin-polarised): 75 s on 4 vCPUs (Intel Xeon).", "NumPy and SciPy, dipolar sum over the spin density: 8 s on 4 vCPUs (Intel Xeon).", "r²SCAN single point with force-theorem magnetic anisotropy, continued from the converged state, 2 runs (8 atoms, 432 k-points, spin-polarised): 12 min (3,456-point k-mesh for the non-self-consistent bands) and 23 min (11,664-point k-mesh for the non-self-consistent bands) on 4 vCPUs (Intel Xeon).", "Together these used 2.4 vCPU-hours."]}}